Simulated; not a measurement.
{"formula": "Ir2HfAl", "space_group": "P4/mmm", "property": "Bader charges", "method": {"name": "r²SCAN, with Bader's analysis of the density", "program": "our DFT code", "known_error": "In our tests on over 100 crystals, our DFT code's and VASP's mean charges of an element differed by 0.01 e in the median, and by about 0.3 e at most, in perchlorates, where our DFT code's match a calculation with all the electrons."}, "notes": ["A Bader charge is not an oxidation state: in a salt it's usually smaller, and in an alloy it also counts how the atoms share the space.", "Our own script averages the atoms' charges, and gives any maximum of the density on a bond between two like atoms of a non-metal or metalloid to those atoms.", "Electrons between the atoms, as in an electride, count as an atom's unless the density has a maximum there.", "The values leave out spin–orbit coupling."], "caution": "The crystal's structure or ground state is in some doubt; see the notes after the results.", "structure": {"cell": {"a": 4.211, "c": 3.508}, "sites": [["Ir", "2e", 0, 0.5, 0.5], ["Hf", "1a", 0, 0, 0], ["Al", "1c", 0.5, 0.5, 0]], "relaxed_in": "r²SCAN", "starting_structure": "a calculated one from the Alexandria database"}, "values": {"mean_charges_e": {"Ir": -1.92, "Hf": 1.86, "Al": 1.99}, "mean_basin_volumes_Å3": {"Ir": 22.6, "Hf": 11.3, "Al": 5.7}}, "ground_state": {"method": "r²SCAN", "program": "our DFT code", "energy_above_hull_meV_per_atom": 52, "magnetic_order": "none"}, "notes_on_the_results": {"notes": ["The remaining notes are on the crystal's structure and ground state.", "The crystal lies 52 meV per atom above another structure of this formula, one from OQMD in space group I4/mmm."]}, "run_times": {"this_property": ["Our DFT code, r²SCAN single point with Bader charges (4 atoms, 3,146 k-points): 34 s on 4 vCPUs (Intel Xeon)."]}}